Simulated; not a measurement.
{"formula": "AgAlSiTe4", "space_group": "I-4", "property": "infrared spectrum", "method": {"name": "r²SCAN+rVV10, from the harmonic vibrations at Γ and the Born charges, with the response to a field in r²SCAN", "program": "dft", "known_error": "In our tests of r²SCAN on 200 measured infrared and Raman lines of 41 crystals, half of the frequencies were within 1.6% and nine in ten within 7%, soft ones worst, but no intensity was compared with a measurement."}, "notes": ["By symmetry, the optical modes are 3A, seen in Raman spectra alone; and 5B + 5E, seen in both Raman and infrared spectra.", "Only a few kinds of bond are examined in naming a mode's motion, so it may also stretch others.", "The lines are at their harmonic, transverse frequencies. Stability away from Γ wasn't calculated. Intensities are areas, averaged over directions and for a mole of the formula as it's written. A relative one has the largest as 100, and is null where symmetry forbids the line. Brackets give the direction of the field that is absorbed. Only the main shares of the kinetic energy are given.", "The values leave out spin–orbit coupling.", "The remaining notes are on the crystal's structure and ground state.", "r²SCAN+rVV10 puts Cu's and Ag's filled d levels too high, so such a compound's gap is typically 0.6 to 1.1 eV too narrow, and can close.", "With spin–orbit coupling a gap in r²SCAN+rVV10 is usually too narrow, so it needn't be nearer the real one than the gap without."], "values": {"infrared_active_lines": 10, "strongest_line_cm-1": 306, "its_intensity_km_per_mol": 528, "total_intensity_km_per_mol": 1506, "highest_polar_longitudinal_frequency_cm-1": 369, "lines": [{"frequency_cm-1": 46, "symmetry": "E (⊥ c)", "relative_intensity": 0, "raman_active": true, "kinetic_energy": "Te 61%, Ag 35%"}, {"frequency_cm-1": 67, "symmetry": "B (∥ c)", "relative_intensity": 0, "raman_active": true, "kinetic_energy": "Ag 54%, Te 38%"}, {"frequency_cm-1": 91, "symmetry": "E (⊥ c)", "relative_intensity": 0, "raman_active": true, "kinetic_energy": "Te 87%"}, {"frequency_cm-1": 103, "symmetry": "B (∥ c)", "relative_intensity": 1, "raman_active": true, "kinetic_energy": "Te 88%"}, {"frequency_cm-1": 103, "symmetry": "A", "relative_intensity": null, "raman_active": true, "kinetic_energy": "Te 100%"}, {"frequency_cm-1": 125, "symmetry": "E (⊥ c)", "relative_intensity": 8, "raman_active": true, "kinetic_energy": "Te 53%, Ag 46%"}, {"frequency_cm-1": 133, "symmetry": "A", "relative_intensity": null, "raman_active": true, "kinetic_energy": "Te 100%"}, {"frequency_cm-1": 139, "symmetry": "B (∥ c)", "relative_intensity": 5, "raman_active": true, "kinetic_energy": "Te 73%, Ag 26%"}, {"frequency_cm-1": 152, "symmetry": "A", "relative_intensity": null, "raman_active": true, "kinetic_energy": "Te 100%"}, {"frequency_cm-1": 258, "symmetry": "B (∥ c)", "relative_intensity": 73, "raman_active": true, "kinetic_energy": "Al 81%, Te 16%", "motion": "stretches Al–Te"}, {"frequency_cm-1": 306, "symmetry": "E (⊥ c)", "relative_intensity": 100, "raman_active": true, "kinetic_energy": "Al 72%, Si 15%", "motion": "stretches Al–Te"}, {"frequency_cm-1": 343, "symmetry": "E (⊥ c)", "relative_intensity": 72, "raman_active": true, "kinetic_energy": "Si 73%, Al 17%", "motion": "stretches Si–Te"}, {"frequency_cm-1": 363, "symmetry": "B (∥ c)", "relative_intensity": 25, "raman_active": true, "kinetic_energy": "Si 86%", "motion": "stretches Si–Te"}]}, "structure": {"cell": {"a": 6.102, "c": 11.409}, "sites": [["Ag", "2a", 0, 0, 0], ["Al", "2c", 0, 0.5, 0.25], ["Si", "2b", 0, 0, 0.5], ["Te", "8g", 0.2169, 0.2472, 0.6352]], "relaxed_in": "r²SCAN+rVV10", "starting_structure": "a calculated one, made by putting other elements into a structure from the Materials Project or the Crystallography Open Database and relaxing it with the learned potential PET-OMat"}, "ground_state": {"method": "r²SCAN+rVV10", "program": "dft", "energy_above_hull_meV_per_atom": 0, "magnetic_order": "none"}, "notes_on_the_results": {"notes": ["The Born charges, as means over directions and each element's atoms, are 0.95 for Ag, 2.49 for Al, 2.30 for Si and −1.43 for Te. A line's dipole needn't follow from the mean Born charges, since their principal values run from −2.12 to −0.73 for Te."]}, "run_times": {"this_property": ["r²SCAN+rVV10 finite-difference Γ-point phonons with their ground state (7 atoms, 75 k-points): 40 s on 16 vCPUs (AMD EPYC).", "r²SCAN DFPT permittivity and Born charges with their ground state (7 atoms, 75 k-points, further k-points of its own for the field's response): 16 s on 16 vCPUs (AMD EPYC).", "Together these used 15 vCPU-minutes."]}}